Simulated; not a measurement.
{"formula": "Ti3GeC2", "space_group": "P6_3/mmc", "property": "the optical frequencies, with the atoms that move in each", "method": {"name": "lattice dynamics at Γ, starting from the crystal as relaxed in HSEsol", "program": "our DFT code", "run_in": "HSEsol", "as_run": ["Our DFT code calculated the vibrations at Γ from displacements in HSEsol, for the relaxed crystal. No second code here has checked a metal's vibrations in a hybrid."], "in_general": "The harmonic frequencies at the zone centre of the primitive cell are calculated in the ground state's own method and magnetic order, for a metal or an insulator. They leave out the longitudinal shift, anharmonicity and the rest of the zone, so they can't show that a crystal is stable. Against 15 or more crystals' measurements, r²SCAN's and HSE06's highest frequency was typically 2 or 3% off, more if soft. Our DFT code gives the force constants, or VASP the forces on displaced atoms, from which our own scripts take them. The scripts impose the crystal's symmetry and the acoustic sum rule, and find the modes."}, "caution": "Some of these results are doubtful; see the notes after them.", "structure": {"cell": {"a": 3.05, "c": 17.649}, "sites": [["Ti", "2a", 0, 0, 0], ["Ti", "4f", "1/3", "2/3", 0.1325], ["Ge", "2b", 0, 0, 0.25], ["C", "4f", "1/3", "2/3", 0.5716]], "relaxed_in": "HSEsol", "starting_structure": "a calculated one from the Materials Project"}, "values": {"lowest_optical_vibration_at_Γ_in_cm⁻¹": 89, "highest_vibration_at_Γ_without_the_longitudinal_shift_in_cm⁻¹": 713}, "notes_on_the_results": {"notes": ["Our DFT code calculated the vibrations at Γ from displacements in HSEsol, for the relaxed crystal. No second code here has checked a metal's vibrations in a hybrid.", "Optical vibrations at Γ in cm⁻¹, each with the element that has the largest share of its kinetic energy: 89 (×2, 86% Ti), 94 (×2, 89% Ge), 129 (×2, 69% Ge), 138 (86% Ti), 163 (76% Ge), 193 (×2, 93% Ti), 195 (×2, 83% Ti), 249 (66% Ge), 289 (94% Ti), 290 (×2, 99% Ti), 292 (×2, 100% Ti), 308 (73% Ti), 420 (97% Ti), 429 (93% Ti), 592 (83% C), 605 (83% C), 649 (×2, 93% C), 654 (×2, 93% C), 656 (×2, 86% C), 656 (×2, 86% C), 702 (95% C), 713 (94% C).", "Each element's frequency in cm⁻¹, if one of its atoms moved in every primitive cell, all in step, with the other atoms held, as a root mean square over sites and directions: Ti 295, Ge 152 and C 621. That leaves out the forces between an atom and its own copies, the nearest 3.1 Å away, so an atom that moved alone could be far faster. The root mean square of all the frequencies at Γ, with the three acoustic ones as zero, is 420 cm⁻¹."]}, "run_times": {"this_calculation": ["Our DFT code, HSEsol finite-difference Γ-point phonons with their ground state (12 atoms, 768 k-points): 23 min on 32 vCPUs (AMD EPYC).", "Our DFT code, r²SCAN single point with band energies (12 atoms, 507 k-points, bands at 153 k-points): 10 s on 16 vCPUs (AMD EPYC).", "Together these used 13 vCPU-hours."]}}